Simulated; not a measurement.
{"formula": "La2ZnPtO6", "space_group": "P2_1/c", "property": "point defect", "of": {"defect": "Pt on Zn's site"}, "method": {"name": "DD-RSH-CAM supercell at one k-point, with the atoms held where r²SCAN left them after a search in PBEsol, and corrected for its size", "program": "VASP 6.6.1, with our DFT code for the band gap and the permittivities, and pydefect 0.10.1 for the correction", "known_error": "This sort of defect wasn't checked systematically, but donors' levels deeper than 0.1 eV were 0.4 eV from measured ones on average, and anion vacancies' 0.2 eV."}, "notes": ["Charges from +4 to −2 were calculated, in a supercell of 80 atoms whose images lie 11.2 Å apart. There, at one mean-value k-point, away from Γ, VASP relaxed 23 defect structures with PBEsol, and then, with r²SCAN, the best at each charge that the defect held. A relaxation stops, often at its first step in the second functional, once it is predicted to gain under 4 meV more in the first or 8 meV in the second, and that gain is counted. One that runs out of steps may have up to 50 meV left. The size correction (after Kumagai and Oba) uses a static permittivity of 20 to 21 by axis.", "VASP then ran DD-RSH-CAM on five of the defect's structures and on the perfect cell, with the atoms held. Those are the states that were stable in r²SCAN or might become so, with any other spin that lay lowest in PBEsol but that neither of the two could hold, and the hybrid hasn't tested any other charge. The valence-band top is the perfect cell's highest level, moved by r²SCAN's step from its k-point to the true top, and the gap of 4.3 eV is DD-RSH-CAM's by our DFT code. These values leave out spin–orbit coupling, which narrows the ground state's gap by 0.10 eV. DD-RSH-CAM's share of exact exchange falls from 100% at short range to 17% at long range, which is the inverse of the crystal's electronic permittivity, and is half way between at 0.3 Å. Where a band edge is made of d levels whose shell isn't full, DD-RSH-CAM's gap can be far too wide: by 1 to 3 eV in the monoxides from MnO to NiO (Liu et al., 2020, J. Phys.: Condens. Matter 32, 015502). In our tests it is 0.7 eV too wide in TiO₂, whose shell is empty, and in LiCoO₂, whose cobalt has no moment, it is 6.5 eV where HSE06 gives 4.2.", "Each charge's spin was chosen at a k-point that splits degenerate levels, and in PBEsol unless another came close there, so a higher one may be the true one. Only the nearest neighbours are listed, so longer bonds may be left out.", "The remaining notes are on the crystal's structure and ground state.", "The gap of an oxide of Zn, Cd, In or tetravalent Sn in r²SCAN is often half the real one."], "caution": "Some of these results are doubtful; see the notes after them.", "structure": {"cell": {"a": 5.591, "b": 5.7, "c": 9.703, "beta": 125.19}, "sites": [["La", "4e", 0.2607, 0.0494, 0.7495], ["Zn", "2a", 0, 0, 0], ["Pt", "2d", 0.5, 0, 0.5], ["O", "4e", 0.1648, 0.0213, 0.2525], ["O", "4e", 0.2553, 0.7037, 0.0464], ["O", "4e", 0.3462, 0.2106, 0.0475]], "relaxed_in": "r²SCAN", "starting_structure": "a calculated one from the Open Quantum Materials Database"}, "values": {"host_band_gap_eV": 4.26, "stable_charges": null, "transition_levels": [{"charges": "+2/+1", "above_valence_band_eV": 2.17, "below_conduction_band_eV": 2.09}, {"charges": "+1/0", "above_valence_band_eV": 2.56, "below_conduction_band_eV": 1.7}, {"charges": "0/-1", "above_valence_band_eV": 3.83, "below_conduction_band_eV": 0.43}, {"charges": "-1/-2", "above_valence_band_eV": null, "below_conduction_band_eV": null}]}, "ground_state": {"method": "r²SCAN", "program": "our DFT code", "energy_above_hull_meV_per_atom": 0, "magnetic_order": "none"}, "notes_on_the_results": {"notes": ["The study in r²SCAN has these doubts. At a charge of −2, but for the move of the conduction-band bottom to HSE06's, electrons are bound hardly more deeply than in the perfect crystal, if at all, and may lie on the host. So that charge isn't counted. Whether a charge more negative than −1 is stable isn't known, since that turns on an energy that this method can't give. The hybrid ran only on its structures, so a level beside a charge of −2 isn't settled here either.", "As the Fermi level rises through the gap, the defect's charge seems to go from +2 to +1, then 0, then −1, then −2. (+2/+1) lies 2.17 eV above the valence-band top and 2.09 eV below the conduction-band bottom. (+1/0) lies 2.56 eV above the valence-band top and 1.70 eV below the conduction-band bottom. (0/−1) lies 3.83 eV above the valence-band top and 0.43 eV below the conduction-band bottom. (−1/−2) isn't settled, and came out 4.01 eV above the valence-band top and 0.26 eV below the conduction-band bottom.", "Counting from the valence-band top, the study from r²SCAN's energies, in HSE06's gap of 3.3 eV, has (+2/+1) at 1.80 eV; (+1/0) at 2.12 eV; (0/−1) at 2.75 eV; (−1/−2) at 2.93 eV. That puts (+2/+1) 1.55 eV, (+1/0) 1.22 eV, (0/−1) 0.59 eV and (−1/−2) 0.42 eV below HSE06's conduction-band bottom. Not all of that study's levels are settled.", "At a charge of +2, it has 6 O at 2.05 Å, where Zn had 6 O at 2.07 to 2.09 Å. At a charge of +1, with one unpaired electron and 58% of the atoms' spin on one Pt, it has 6 O at 2.05 to 2.19 Å, where Zn had 6 O at 2.07 to 2.09 Å. At a charge of 0, with two unpaired electrons and 61% of the atoms' spin on one Pt, it has 6 O at 2.14 Å, where Zn had 6 O at 2.07 to 2.09 Å. At a charge of −1, with one unpaired electron and 48% of the atoms' spin on one Pt, it has 6 O at 2.12 to 2.20 Å, where Zn had 6 O at 2.07 to 2.09 Å. At a charge of −2, it has 6 O at 2.08 to 2.19 Å, where Zn had 6 O at 2.07 to 2.09 Å.", "At a charge of +2, DD-RSH-CAM leaves a force of 0.9 eV/Å, net of any in the perfect cell, on an atom, so that state might gain up to some tenths of an eV by relaxing.", "Where Pt has a partly filled d or f shell, its levels are less sure, since its structures and spins come from semilocal functionals, and a hybrid too can misplace such a shell. That near the conduction-band bottom, and at so high a charge, (−1/−2) may not lie in the gap at all, given the error of the correction for the cell's size."]}, "run_times": {"this_property": ["Our DFT code, r²SCAN DFPT permittivity and Born charges with their ground state (20 atoms, 75 k-points, further k-points of its own for the field's response): 26 s on 16 vCPUs (AMD EPYC).", "Our DFT code, RPA@r²SCAN dielectric matrix at one q-point with its ground state (20 atoms, 2 k-points, 1,054 empty bands, 150 eV screening cutoff): 22 s on 16 vCPUs (AMD EPYC).", "Our DFT code, DD-RSH-CAM single point (20 atoms, 32 k-points): 2.1 min on 16 vCPUs (AMD EPYC).", "Our DFT code, r²SCAN single point (20 atoms, 36 k-points): 14 s on 4 vCPUs (AMD EPYC).", "Our DFT code, HSE06 single point (20 atoms, 32 k-points): 90 s on 16 vCPUs (AMD EPYC).", "Our DFT code, r²SCAN single point with band energies (20 atoms, 72 k-points, bands at 4 k-points): 20 s on 4 vCPUs (AMD EPYC).", "Our DFT code, r²SCAN DFPT Γ-point phonons, permittivity and Born charges with their ground state (20 atoms, 75 k-points, further k-points of its own for the field's response): 84 s on 16 vCPUs (AMD EPYC).", "pydefect, finite-size charge corrections, 25 runs: 2 to 5 s each on 4 vCPUs, summing to 67 s.", "Its runs, timed or not, include those on the perfect crystal, and the semilocal search for the defect's structures."]}}